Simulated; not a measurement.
{"formula": "RbCoAlCl6", "space_group": "C2", "property": "effective masses", "method": {"name": "r²SCAN+U+rVV10 without spin–orbit coupling or phonons, as the bare bands' conductivity masses, averaged over each edge's carriers at 300 K", "program": "The DFT code and BoltzTraP2 26.3.1"}, "notes": ["A carrier's mass is the harmonic mean over directions.", "The distance to the next band is the least at one k-point, among the states within 0.1 eV of the edge.", "The masses are averaged over magnetic domains.", "The moments are held in their order, which a real crystal may have lost at 300 K. Another order, even of nearly the same energy, can halve or double a heavy mass.", "Values are capped at 50 mₑ. A heavier mass is only rough, and the interpolation's noise can make it far too light.", "These masses can depend strongly on the U, and with the same U two codes differed by a quarter in one of our tests. Real carriers in such a crystal may hop as small polarons, which are left out.", "The remaining notes are on the crystal's structure and ground state.", "The crystal's structure is within 0.1 Å of space group P312.", "In our tests on five chlorides and bromides, the gap in r²SCAN with a U was up to 1.5 eV too narrow.", "r²SCAN+U+rVV10 can choose the wrong magnetic order, or give one to a crystal that really has none.", "With a U, an order of the d orbitals can distort a crystal far more than it really does."], "caution": "Some of these results are doubtful; see the notes after them.", "values": {"electron_mass_mₑ": "over 50", "electron_masses_by_direction_mₑ": {"along b": 25, "along a": "over 50", "along c": "over 50"}, "electron_density_of_states_mass_mₑ": 17, "effective_density_of_conduction_states_at_300_K_per_cm3": 1.8e+21, "distance_to_the_next_conduction_band_of_its_spin_eV": 0.74, "hole_mass_mₑ": 7.7, "hole_masses_by_direction_mₑ": {"along b": 4.1, "along a": 7.4, "along c": "over 50"}, "hole_density_of_states_mass_mₑ": 7.5, "effective_density_of_valence_states_at_300_K_per_cm3": 5.1e+20, "distance_to_the_next_valence_band_of_its_spin_eV": 0.02}, "structure": {"cell": {"a": 6.174, "b": 10.731, "c": 7.292, "beta": 90.06}, "sites": [["Rb", "2a", 0, 0, 0], ["Co", "2b", 0, 0.667, 0.5], ["Al", "2b", 0, 0.334, 0.5], ["Cl", "4c", 0.1292, 0.4937, 0.6869], ["Cl", "4c", 0.172, 0.187, 0.6852], ["Cl", "4c", 0.1919, 0.8211, 0.6836]], "relaxed_in": "r²SCAN+U+rVV10 (U = 2.3 eV on Co)", "starting_structure": "a calculated one from the Alexandria database"}, "ground_state": {"method": "r²SCAN+U+rVV10", "program": "dft", "energy_above_hull_meV_per_atom": 60, "magnetic_order": "antiferromagnetic", "kind_of_order_is_decided_in_this_method": false}, "notes_on_the_results": {"notes": ["Electrons: 25.4 mₑ along b, 72 along a and 910 along c, with a harmonic mean of 55. Their density-of-states mass, with all bands and valleys, is 17.0 mₑ. At the edge's own wavevector, the next band of its spin lies 0.80 eV higher. Among the states within 0.1 eV of the edge, that vertical distance falls to about 0.74 eV.", "Holes: 4.06 mₑ along b, 7.43 along a and 150 along c, with a harmonic mean of 7.75. Their density-of-states mass, with all bands and valleys, is 7.48 mₑ. At the edge's own wavevector, the next band of its spin lies 0.11 eV lower. Among the states within 0.1 eV of the edge, that vertical distance falls to about 0.02 eV.", "The magnetic cell is twice as large as the crystal's primitive cell. That folds the bands, so the next band can be the same one, brought from another wavevector.", "The remaining notes are on the crystal's structure and ground state.", "The crystal's relaxation began in space group P312 with 9 atoms in the primitive cell, and didn't keep that symmetry.", "The magnetic order is undecided, since the lowest states are too close to rank with confidence."], "on_the_method": {"known_error": "We have no test on magnets or on bands as narrow as its electrons' and holes', whose masses depend strongly on the functional and the U, and whose real carriers often hop as small polarons."}}, "run_times": {"this_property": ["r²SCAN+U+rVV10 single point with band energies, 5 runs (18 atoms, 90 k-points, spin-polarised): from 53 s (bands at 1 k-point) to 4.0 min (bands at 320 k-points) on 16 vCPUs (Intel Xeon), summing to 11 min.", "BoltzTraP2, band interpolation and Boltzmann transport (18 atoms, 10 bands, 321 irreducible k-points): 4 s on 4 vCPUs (Intel Xeon).", "Together these used 2.9 vCPU-hours."]}}